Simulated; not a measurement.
{"formula": "Ag2MgSnSe4", "space_group": "I-4", "property": "surface energy and band edges", "of": {"face": "(1 0 1)", "terminations": ["Se, with Mg at 0.61 Å beneath it as cut", "Ag, with Se at 0.69 Å, Ag at 1.35 Å, Se at 2.09 Å and Sn at 2.70 Å beneath it as cut"]}, "method": {"name": "r²SCAN+rVV10 on a slab", "program": "dft"}, "notes": ["The cut breaks 7.5 Ag–Se (2.63 to 2.65 Å) and 2.5 Mg–Se (2.56 Å) bonds per nm², for the two new faces together.", "The slab's two sides differ, so its energy and stress are their means, and any pair of numbers is in the order of the terminations.", "The slab is bare and stoichiometric. A learned potential (PET-OMat) chose its cut.", "The values leave out spin–orbit coupling.", "The remaining notes are on the crystal's structure and ground state.", "r²SCAN+rVV10 puts Cu's and Ag's filled d levels too high, so such a compound's gap is typically 0.6 to 1.1 eV too narrow, and can close."], "caution": "Some of these results are doubtful; see the notes after them.", "values": {"mean_surface_energy_J_per_m2": null, "ionisation_energy_eV": null, "electron_affinity_eV": null}, "structure": {"cell": {"a": 6.075, "c": 11.688}, "sites": [["Ag", "2a", 0, 0, 0], ["Ag", "2c", 0, 0.5, 0.25], ["Mg", "2b", 0, 0, 0.5], ["Sn", "2d", 0, 0.5, 0.75], ["Se", "8g", 0.2378, 0.2527, 0.6245]], "relaxed_in": "r²SCAN+rVV10", "starting_structure": "a calculated one from the Alexandria database", "slab": {"atoms": 32, "thickness_A": 21.6, "surface_cell": {"a": 6.08, "b": 7.25, "gamma": 114.8}}}, "ground_state": {"method": "r²SCAN+rVV10", "program": "dft", "energy_above_hull_meV_per_atom": 19, "magnetic_order": "none"}, "notes_on_the_results": {"notes": ["As cut, the slab seems to have an electric field inside, from a polar cut or from charge that passes between its sides, and it wasn't relaxed. Another termination of this face needn't have one. Such a field tilts a slab's levels, and makes its energy depend on its thickness. So its figures are unreliable, and none is given as a value."], "on_the_method": {"known_error": "None applies, since it gives no value."}}, "run_times": {"this_property": ["The learned potential PET-OMat, first guess at the structure, which DFT may not use (8 atoms): 9 s on 4 vCPUs (AMD EPYC).", "The learned potential PET-OMat, screening and relaxations of candidate slabs, 5 runs (at most 128 atoms): from 48 s (1 face) to 6.3 min (14 faces) on 16 vCPUs (AMD EPYC), summing to 11 min.", "r²SCAN+rVV10 single point, 36 runs: from 18 s (32 atoms, 6 k-points, cell with vacuum) to 7.1 min (96 atoms, 25 k-points, cell with vacuum) on 16 vCPUs, summing to 60 min.", "r²SCAN+rVV10 single point, 4 runs (8 atoms): from 21 s (128 k-points) to 37 s (165 k-points) on 4 vCPUs (AMD EPYC), summing to 2.0 min.", "r²SCAN+rVV10 relaxation in a fixed cell, 7 runs (cell with vacuum): from 46 s (32 atoms, 8 k-points, 7 steps) to 4.7 min (64 atoms, 8 k-points, 9 steps) on 16 vCPUs, summing to 15 min.", "r²SCAN+rVV10 single point with band energies, 3 runs (cell with vacuum): from 88 s (40 atoms, 16 k-points, bands at 20 k-points) to 3.6 min (64 atoms, 15 k-points, bands at 17 k-points) on 16 vCPUs (AMD EPYC), summing to 7.2 min.", "r²SCAN+rVV10 single point with band energies, 2 runs (8 atoms, bands at 1 k-point): 11 s (75 k-points) and 14 s (5×5×5 k-mesh) on 4 vCPUs (AMD EPYC).", "HSE06 single point (8 atoms, 75 k-points): 18 s on 16 vCPUs (AMD EPYC).", "HSE06 single point (48 atoms, 6 k-points, cell with vacuum): 31 min on 32 vCPUs (AMD EPYC).", "HSE06 single point, 2 runs (6 k-points, cell with vacuum): 10 min (24 atoms) and 19 min (32 atoms) on 16 vCPUs (AMD EPYC).", "Together these used 50 vCPU-hours.", "These runs were for 8 cuts of its faces together."]}}